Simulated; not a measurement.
{"formula": "CrPO4", "space_group": "Cmcm", "property": "shifts of the vibrations at Γ with pressure", "method": {"name": "harmonic modes at Γ, from force constants by displacements in r²SCAN+U, in cells with 2% less and more volume, with the shape and atoms relaxed, in the same magnetic order", "program": "The DFT code, with our own scripts for the modes and their slopes", "known_error": "We haven't tested a magnet's slopes against measurement, but in 14 insulators without moments, half of 62 measured slopes, all under 10 cm⁻¹ per GPa, were met within 0.4."}, "notes": ["A Grüneisen parameter is −d ln ν/d ln V, and a slope is that times the frequency over the bulk modulus, both at zero pressure and 0 K.", "Polar modes are taken at their transverse frequencies.", "In our tests, two codes' Grüneisen parameters differed by up to 0.15 for lines above 170 cm⁻¹, and mostly by up to 0.4 for those from 90 to 150, and none under 90 was compared.", "The remaining notes are on the crystal's structure and ground state.", "In our tests on oxides, the gap in r²SCAN with a U missed measured ones by 0.5 eV on average, and was about as often too wide as too narrow.", "r²SCAN+U can choose the wrong magnetic order, or give one to a crystal that really has none."], "values": {"highest_mode_slope_cm-1_per_GPa": 3.2, "highest_mode_gruneisen_parameter": 0.33, "least_gruneisen_parameter_of_modes_from_50_cm-1": 0.21, "modes": [{"frequency_cm-1": 199, "symmetry": "B3g", "allowed_in": "Raman", "gruneisen_parameter": 0.85, "slope_cm-1_per_GPa": 1.4, "kinetic_energy_and_motion": "O 68%, P 32%; shifts PO₄ groups"}, {"frequency_cm-1": 217, "symmetry": "B1u", "allowed_in": "infrared", "gruneisen_parameter": 0.74, "slope_cm-1_per_GPa": 1.3, "kinetic_energy_and_motion": "Cr 53%, O 47%"}, {"frequency_cm-1": 237, "symmetry": "B3u", "allowed_in": "infrared", "gruneisen_parameter": 0.35, "slope_cm-1_per_GPa": 0.7, "kinetic_energy_and_motion": "O 89%; turns PO₄ groups"}, {"frequency_cm-1": 238, "symmetry": "Au", "allowed_in": "neither Raman nor infrared", "gruneisen_parameter": 1.93, "slope_cm-1_per_GPa": 3.7, "kinetic_energy_and_motion": "O 62%, Cr 38%"}, {"frequency_cm-1": 249, "symmetry": "Au", "allowed_in": "neither Raman nor infrared", "gruneisen_parameter": 0.4, "slope_cm-1_per_GPa": 0.8, "kinetic_energy_and_motion": "Cr 61%, O 39%"}, {"frequency_cm-1": 258, "symmetry": "B1g", "allowed_in": "Raman", "gruneisen_parameter": 0.59, "slope_cm-1_per_GPa": 1.2, "kinetic_energy_and_motion": "O 100%; turns PO₄ groups"}, {"frequency_cm-1": 287, "symmetry": "B1u", "allowed_in": "infrared", "gruneisen_parameter": 1.54, "slope_cm-1_per_GPa": 3.5, "kinetic_energy_and_motion": "Cr 64%, O 19%, P 17%"}, {"frequency_cm-1": 304, "symmetry": "Ag", "allowed_in": "Raman", "gruneisen_parameter": 0.66, "slope_cm-1_per_GPa": 1.6, "kinetic_energy_and_motion": "O 70%, P 30%; shifts PO₄ groups"}, {"frequency_cm-1": 308, "symmetry": "B1g", "allowed_in": "Raman", "gruneisen_parameter": 1.63, "slope_cm-1_per_GPa": 4.0, "kinetic_energy_and_motion": "O 63%, P 37%; shifts PO₄ groups"}, {"frequency_cm-1": 353, "symmetry": "B2u", "allowed_in": "infrared", "gruneisen_parameter": 0.69, "slope_cm-1_per_GPa": 2.0, "kinetic_energy_and_motion": "Cr 78%, O 22%"}, {"frequency_cm-1": 372, "symmetry": "B3u", "allowed_in": "infrared", "gruneisen_parameter": 1.36, "slope_cm-1_per_GPa": 4.0, "kinetic_energy_and_motion": "O 61%, Cr 39%"}, {"frequency_cm-1": 378, "symmetry": "B2g", "allowed_in": "Raman", "gruneisen_parameter": 1.44, "slope_cm-1_per_GPa": 4.4, "kinetic_energy_and_motion": "O 100%; turns PO₄ groups"}, {"frequency_cm-1": 433, "symmetry": "B2u", "allowed_in": "infrared", "gruneisen_parameter": 0.48, "slope_cm-1_per_GPa": 1.7, "kinetic_energy_and_motion": "Cr 57%, O 38%"}, {"frequency_cm-1": 442, "symmetry": "B3g", "allowed_in": "Raman", "gruneisen_parameter": 1.25, "slope_cm-1_per_GPa": 4.4, "kinetic_energy_and_motion": "O 88%; turns PO₄ groups"}, {"frequency_cm-1": 456, "symmetry": "B1u", "allowed_in": "infrared", "gruneisen_parameter": 1.54, "slope_cm-1_per_GPa": 5.7, "kinetic_energy_and_motion": "O 60%, Cr 40%; stretches Cr–O"}, {"frequency_cm-1": 463, "symmetry": "Ag", "allowed_in": "Raman", "gruneisen_parameter": 0.38, "slope_cm-1_per_GPa": 1.4, "kinetic_energy_and_motion": "O 96%; bends PO₄ groups"}, {"frequency_cm-1": 479, "symmetry": "Au", "allowed_in": "neither Raman nor infrared", "gruneisen_parameter": 1.42, "slope_cm-1_per_GPa": 5.5, "kinetic_energy_and_motion": "O 99%; bends PO₄ groups"}, {"frequency_cm-1": 504, "symmetry": "B2g", "allowed_in": "Raman", "gruneisen_parameter": 0.97, "slope_cm-1_per_GPa": 3.9, "kinetic_energy_and_motion": "O 100%; bends PO₄ groups"}, {"frequency_cm-1": 515, "symmetry": "B2u", "allowed_in": "infrared", "gruneisen_parameter": 0.93, "slope_cm-1_per_GPa": 3.9, "kinetic_energy_and_motion": "O 75%, Cr 24%; bends PO₄ groups"}, {"frequency_cm-1": 547, "symmetry": "B3u", "allowed_in": "infrared", "gruneisen_parameter": 0.59, "slope_cm-1_per_GPa": 2.6, "kinetic_energy_and_motion": "O 44%, P 41%; bends PO₄ groups"}, {"frequency_cm-1": 549, "symmetry": "B1g", "allowed_in": "Raman", "gruneisen_parameter": 0.33, "slope_cm-1_per_GPa": 1.4, "kinetic_energy_and_motion": "O 73%, P 27%; bends PO₄ groups"}, {"frequency_cm-1": 551, "symmetry": "B2u", "allowed_in": "infrared", "gruneisen_parameter": 0.21, "slope_cm-1_per_GPa": 0.9, "kinetic_energy_and_motion": "O 62%, P 35%; bends PO₄ groups"}, {"frequency_cm-1": 554, "symmetry": "Ag", "allowed_in": "Raman", "gruneisen_parameter": 0.21, "slope_cm-1_per_GPa": 0.9, "kinetic_energy_and_motion": "O 71%, P 29%; bends PO₄ groups"}, {"frequency_cm-1": 660, "symmetry": "B1u", "allowed_in": "infrared", "gruneisen_parameter": 0.46, "slope_cm-1_per_GPa": 2.4, "kinetic_energy_and_motion": "O 72%, P 21%; bends PO₄ groups"}, {"frequency_cm-1": 682, "symmetry": "B3g", "allowed_in": "Raman", "gruneisen_parameter": 0.58, "slope_cm-1_per_GPa": 3.2, "kinetic_energy_and_motion": "O 85%; bends PO₄ groups"}, {"frequency_cm-1": 857, "symmetry": "B3u", "allowed_in": "infrared", "gruneisen_parameter": 0.8, "slope_cm-1_per_GPa": 5.5, "kinetic_energy_and_motion": "O 63%, P 37%; stretches P–O antisymmetrically"}, {"frequency_cm-1": 883, "symmetry": "B1g", "allowed_in": "Raman", "gruneisen_parameter": 0.82, "slope_cm-1_per_GPa": 5.8, "kinetic_energy_and_motion": "O 65%, P 35%; stretches P–O antisymmetrically"}, {"frequency_cm-1": 906, "symmetry": "B2u", "allowed_in": "infrared", "gruneisen_parameter": 0.68, "slope_cm-1_per_GPa": 5.0, "kinetic_energy_and_motion": "O 82%, P 17%; stretches P–O"}, {"frequency_cm-1": 932, "symmetry": "Ag", "allowed_in": "Raman", "gruneisen_parameter": 0.71, "slope_cm-1_per_GPa": 5.3, "kinetic_energy_and_motion": "O 85%, P 15%; stretches P–O"}, {"frequency_cm-1": 1068, "symmetry": "B2u", "allowed_in": "infrared", "gruneisen_parameter": 0.21, "slope_cm-1_per_GPa": 1.8, "kinetic_energy_and_motion": "O 79%, P 21%; stretches P–O"}, {"frequency_cm-1": 1081, "symmetry": "Ag", "allowed_in": "Raman", "gruneisen_parameter": 0.21, "slope_cm-1_per_GPa": 1.8, "kinetic_energy_and_motion": "O 78%, P 22%; stretches P–O"}, {"frequency_cm-1": 1118, "symmetry": "B1u", "allowed_in": "infrared", "gruneisen_parameter": 0.38, "slope_cm-1_per_GPa": 3.4, "kinetic_energy_and_motion": "O 60%, P 40%; stretches P–O antisymmetrically"}, {"frequency_cm-1": 1201, "symmetry": "B3g", "allowed_in": "Raman", "gruneisen_parameter": 0.33, "slope_cm-1_per_GPa": 3.2, "kinetic_energy_and_motion": "O 58%, P 42%; stretches P–O antisymmetrically"}], "bulk_modulus_GPa": 125, "percent_change_of_axes_for_1_percent_of_volume": {"a": 0.09, "b": 0.43, "c": 0.49}}, "structure": {"cell": {"a": 5.184, "b": 7.79, "c": 6.134}, "sites": [["Cr", "4a", 0, 0, 0], ["P", "4c", 0, 0.3496, 0.25], ["O", "8f", 0, 0.2459, 0.0429], ["O", "8g", 0.2454, 0.4697, 0.25]], "relaxed_in": "r²SCAN+U (U = 1 eV on Cr)", "starting_structure": "a calculated one from the Materials Project"}, "ground_state": {"method": "r²SCAN+U", "program": "dft", "energy_above_hull_meV_per_atom": 0, "magnetic_order": "antiferromagnetic"}, "notes_on_the_results": {"notes": ["A separate calculation of its harmonic spectrum, by frozen waves, found no imaginary mode at its own wavevectors."]}, "run_times": {"this_property": ["r²SCAN+U relaxation in a fixed cell, 6 runs (12 atoms, 320 k-points, spin-polarised): from 12 s (1 step) to 28 s (5 steps) on 16 vCPUs (AMD EPYC), summing to 1.9 min.", "r²SCAN+U finite-difference Γ-point phonons with their ground state, 3 runs (12 atoms, 144 k-points, spin-polarised): 2.1 to 2.4 min each on 16 vCPUs (AMD EPYC), summing to 6.7 min.", "Together these used 2.3 vCPU-hours."]}}